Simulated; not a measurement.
{"formula": "Ba4RhPd", "space_group": "P2_1/c", "property": "magnetic ground state among collinear orders", "method": {"name": "r²SCAN", "program": "dft", "known_error": "On metals with no moment on V to Ni or in an f shell in our tests, it told rightly whether a magnet has a net moment or is an antiferromagnet in 4 of 7, gave moments to 7 of 18 that have no magnetic order, and made weak magnets' moments several times too large. Its competing phases and elements may have used any of our builds. Put on one zero, their energies agreed within 0.13 meV per atom in nine of ten, but about one magnetic run in fifty ended in another state."}, "caution": "Some of these results are doubtful; see the notes after them.", "structure": {"cell": {"a": 8.762, "b": 7.459, "c": 8.785, "beta": 116.24}, "sites": [["Ba", "4e", 0.1446, 0.2117, 0.3395], ["Ba", "4e", 0.34, 0.6925, 0.6427], ["Rh", "2a", 0, 0, 0], ["Pd", "2d", 0.5, 0, 0.5]], "relaxed_in": "r²SCAN", "starting_structure": "a calculated one from the Alexandria database"}, "values": {"magnetic_order": "ferromagnetic", "kind_of_order_is_decided_in_this_method": false, "net_moment_μB_per_formula_unit": 0.6, "magnetisation_T": 0.027, "spin_polarisation_at_fermi_level_percent": -57, "list_of_orders": [{"order": "parallel spins", "energy_meV_per_magnetic_atom": 0}, {"order": "no moments", "energy_meV_per_magnetic_atom": 10.2}]}, "ground_state": {"method": "r²SCAN", "program": "dft", "energy_above_hull_meV_per_atom": 22}, "notes_on_the_results": {"notes": ["By their coarse meshes of k-points, the list's energies can be several meV off.", "The polarisation is averaged over about 0.1 eV, and is negative since it favours the minority spin.", "The magnetic order is undecided, since a rougher run with opposed spins, which are slight within the atomic spheres, ended near or below parallel spins and wasn't followed up. The values are for the lowest of the other states. The moment lies between the atoms. DFT often gives a metal weak moments that the real one lacks, so this one's may not be real.", "No state is clearly lower than this one, of those found from six collinear starts. The list's distances and energies, per Rh or Pd atom, are from rougher runs with fewer k-points, on the structure relaxed from parallel spins. With the two compared states relaxed and with the full k-points, the best other state lies 6.5 meV per Rh or Pd atom higher. Most of the moment lies outside the spheres of the atoms that count as magnetic, so these energies aren't couplings between those atoms' spins. One rougher run, whose opposed spins are slight within the atomic spheres, ended 0.4 meV per Rh or Pd atom below parallel spins, and isn't counted among the other states. So parallel spins may lead by less or not at all."]}}